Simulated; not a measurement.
{"formula": "CaCoCl4", "space_group": "Cmcm", "property": "magnetic ground state among collinear orders", "method": {"name": "r²SCAN+U+rVV10 (U = 2.3 eV on Co)", "program": "dft", "known_error": "On oxides and halides with a U in our tests, it told rightly whether a magnet has a net moment or is an antiferromagnet in 158 of 184, missed measured ordered moments by 0.3 μB on average, and gave an order to 10 of 11 that really have none. Its competing phases and elements may have used any of our builds. Put on one zero, their energies agreed within 0.13 meV per atom in nine of ten, but about one magnetic run in fifty ended in another state."}, "notes": ["The moments are spins alone, and a site's is that within a sphere whose radius is about 0.4 of its atom's shortest bond.", "A label such as Cl1 counts that element's sites, in the structure's order.", "In our tests on five chlorides and bromides, the gap in r²SCAN with a U was up to 1.5 eV too narrow."], "caution": "Some of these results are doubtful; see the notes after them.", "values": {"magnetic_order": "antiferromagnetic", "kind_of_order_is_decided_in_this_method": true, "net_moment_μB_per_formula_unit": 0.0, "site_moments_μB": {"Co": [2.6, -2.6], "Cl1": [0.04, -0.04], "Cl2": [0.04, -0.04]}, "list_of_orders": [{"order": "the ground state's order (spins opposed in half of the Co–Co pairs at 4.87 Å and half at 6.14 Å)", "energy_meV_per_magnetic_atom": -0.7}, {"order": "spins opposed in none of the Co–Co pairs at 4.87 Å and half at 6.14 Å", "energy_meV_per_magnetic_atom": -0.7}, {"order": "spins opposed in all of the Co–Co pairs at 4.87 Å and half at 6.14 Å", "energy_meV_per_magnetic_atom": -0.6}, {"order": "spins opposed in half of the Co–Co pairs at 4.87 Å and none at 6.14 Å", "energy_meV_per_magnetic_atom": -0.1}, {"order": "parallel spins", "energy_meV_per_magnetic_atom": 0}]}, "structure": {"cell": {"a": 7.455, "b": 9.752, "c": 8.511}, "sites": [["Ca", "4a", 0, 0, 0], ["Co", "4c", 0, 0.3781, 0.25], ["Cl", "8f", 0, 0.2755, 0.0125], ["Cl", "8g", 0.2373, 1.0053, 0.25]], "relaxed_in": "r²SCAN+U+rVV10 (U = 2.3 eV on Co)", "starting_structure": "a calculated one from the Alexandria database"}, "ground_state": {"method": "r²SCAN+U+rVV10", "program": "dft", "energy_above_hull_meV_per_atom": 70}, "notes_on_the_results": {"notes": ["By their coarse meshes of k-points, the list's energies can be several meV off.", "The lowest orders that were compared lie within 1 meV per magnetic atom of each other, so in this method the crystal would order only below about 10 K, if at all, unless other pairs of spins couple more strongly.", "Spins are opposed in half of the Co–Co pairs at 4.87 Å and in half at 6.14 Å. The spins form (111) layers 1.2 to 3.6 Å apart, two up and two down.", "This is the lowest state found from 15 collinear starts. The list's distances and energies, per Co, are from rougher runs with fewer k-points, on the structure relaxed from parallel spins. With the full k-points, and relaxed only where that promised a gain, this state lies 0.7 meV per Co below parallel spins. Relaxing this order promised next to no gain, so its structure is the one to which the parallel start relaxed. The list leaves out further states, from −0.1 up.", "The electrons with a U may settle in several states, and this is the lowest that a search found in this cell."]}}